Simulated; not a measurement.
{"material": "amorphous SiO₂/largely crystalline HfO₂ with an oxide layer of 75% Li and 25% V", "family": "dipole layers between amorphous silica and largely crystalline hafnia", "design": {"dopant": "V", "codopant": "Li", "share": 75}, "added_cations_1e14_per_cm2": {"Li": 5.44, "V": 1.81}, "method": "Learned potentials made this structure. NEP89 quenched the two films, and PET-MAD relaxed them, and then, with every mass set to 25 u, melted the middle of the stack at 5000 K, held it at 3200 K for 4.5 ps, cooled it to 1400 K in 9 ps and then to 100 K, and relaxed it. r²SCAN at 500 eV (PAW, Γ point, dipole correction) then relaxed it for up to 12 steps, towards 0.12 eV/Å. Atoms tagged 0 stayed where the potentials put them, and those tagged 2 moved as one body. The undoped stacks' and crystalline oxides' values were calculated beforehand in the DFT code, with the same PAW files. A threshold shift is the vacuum step of a blank, which is the same stack with a layer of HfO₂, less this stack's.", "check_against_measurements": "This method missed its check: for six elements, differences between mean shifts were 0.32 V off, where 0.25 was allowed and predicting no change gives 0.44. That supports a large change's direction, and not its size. The other quantities are unchecked. No measured shift was compared for Li. No measured shift was compared for V.", "limits": "There is no silicon channel, gate metal or fixed charge, and the layer was put at the interface by hand. The potentials have no explicit long-range electrostatics. PET-MAD's energies favour large dipoles more than r²SCAN's do, so it probably exaggerates differences between layers. The slab's free faces can set its gap. The melt's height is fixed by an assumed volume for each oxide, which the added thickness mostly repeats.", "note": "This is one small glass. Its step scatters from glass to glass by 0.6 to 1.2 V, depending on the layer, so only the mean of many is a prediction. A state's shares are as the DFT code divides it among the atoms, and another division would give other shares.", "zero_of_the_shifts": "The blank only adds HfO₂ to HfO₂, which should shift nothing, yet its vacuum step lies 0.26 ± 0.05 V from that of the stack with no layer, for an unknown cause. So the zero of these shifts is unsure by about that much, and those from the blank were mostly more negative than the measured ones.", "threshold_shift_of_all_cells_V": {"mean": -0.813, "standard_error": 0.087, "cells": 126, "mean_from_the_stack_with_no_layer": -0.547}, "r2SCAN": {"vacuum_step_hafnia_less_silica_eV": 0.031, "slab_gap_eV": 1.646, "highest_filled_state_shares": {"O": 0.95, "Si": 0.0, "Hf": 0.05, "Li": 0.0, "V": 0.0}, "lowest_empty_state_shares": {"O": 0.28, "Si": 0.01, "Hf": 0.01, "Li": 0.0, "V": 0.69}, "threshold_shift_V": -0.999, "largest_force_left_eV_per_angstrom": 0.059, "dopants": {"Li": {"effective_coordination_number": 3.27, "oxygen_bond_angstrom": 2.003, "share_of_its_oxygens_on_Si": 0.45, "share_of_its_oxygens_on_Hf": 0.65}, "V": {"effective_coordination_number": 4.18, "oxygen_bond_angstrom": 1.741, "share_of_its_oxygens_on_Si": 0.25, "share_of_its_oxygens_on_Hf": 0.5}}, "Si_O_Si_bridges": 44, "oxygens_on_one_Si": 9, "O_O_bonds": 0}, "structure_from_the_learned_potentials": {"cell_angstrom": [10.5, 10.5, 28.0], "elements": "O O O Si O O Si O O Si Si Si O O Si Si O Si O Si O Si Si Si O O Si O Si O O O Si Si O O Si O O Si O O Si O O O O O O O O O O Si O Si Si O O Si O O O O O O O O Si O O O O Hf Hf O O O O O O O O Hf Hf O O Hf O O O Hf O O O O Hf Hf O O O O Hf O Hf O O O Hf O Hf Hf O O O O O Hf Hf Hf O O O Hf Hf O O Hf O Hf O O O Hf O Hf O O O O Hf O Hf O Li Li Li Li O O O V V Li O Li O O O O", "tags": "0110111100111100010000100000110111010111101111010000110011100111100010102121122122212112121111111122221112222122121112211221221112222211211222111111111111111111", "positions_angstrom": [[9.99, 1.163, 5.292], [6.775, 1.873, 13.988], [2.613, 0.613, 11.774], [6.334, 0.602, 7.082], [9.875, 8.025, 9.24], [0.619, 4.708, 12.98], [8.294, 2.652, 10.809], [2.99, 9.659, 9.328], [8.33, 4.993, 7.784], [7.31, 4.896, 9.049], [10.384, 1.51, 9.141], [4.39, 8.918, 9.672], [7.311, 8.871, 10.095], [9.63, 2.704, 9.916], [10.016, 8.405, 7.673], [2.273, 7.023, 6.902], [2.165, 5.665, 6.004], [8.441, 7.746, 10.054], [5.89, 4.426, 8.368], [10.462, 2.546, 6.081], [2.137, 4.033, 8.073], [7.879, 7.685, 5.859], [4.112, 6.269, 11.374], [8.198, 4.75, 6.168], [9.816, 9.944, 7.172], [5.176, 10.099, 6.53], [4.969, 8.501, 6.752], [7.59, 0.715, 6.063], [5.926, 0.767, 13.142], [7.654, 6.361, 9.77], [8.616, 7.689, 7.296], [4.212, 6.724, 14.726], [1.873, 4.637, 11.97], [10.027, 9.642, 11.098], [2.608, 6.528, 8.427], [7.414, 3.967, 10.364], [9.007, 10.452, 5.847], [2.793, 5.948, 12.28], [3.947, 5.174, 10.127], [6.79, 10.437, 10.137], [4.873, 4.872, 18.62], [3.49, 7.952, 6.307], [5.637, 6.36, 13.955], [9.173, 8.24, 11.484], [9.618, 0.148, 9.799], [4.878, 1.754, 12.268], [8.546, 9.016, 5.095], [2.698, 3.248, 12.197], [6.987, 0.029, 8.447], [0.841, 7.789, 6.951], [8.214, 6.169, 5.325], [1.482, 3.083, 5.72], [1.774, 1.166, 16.545], [3.285, 1.805, 12.668], [6.249, 7.796, 6.014], [5.566, 3.624, 6.969], [2.529, 5.118, 9.237], [6.305, 5.059, 14.631], [1.419, 1.208, 9.559], [2.477, 4.132, 6.488], [10.492, 2.224, 7.664], [5.265, 10.349, 14.294], [5.175, 10.21, 10.245], [1.089, 9.307, 10.897], [4.179, 7.767, 10.798], [5.664, 2.043, 7.282], [4.088, 3.887, 6.341], [4.992, 8.235, 8.341], [2.079, 10.472, 10.373], [6.736, 4.058, 5.921], [1.431, 4.812, 10.405], [9.41, 3.754, 5.738], [3.572, 0.4, 20.891], [8.693, 0.448, 18.648], [2.159, 5.657, 21.376], [8.732, 2.387, 15.492], [10.373, 9.796, 18.367], [8.78, 2.158, 22.856], [8.782, 9.154, 22.857], [7.626, 9.232, 19.296], [1.044, 0.407, 21.091], [6.295, 3.908, 21.091], [0.722, 9.158, 22.903], [1.303, 7.812, 18.132], [10.076, 0.406, 22.483], [2.222, 9.15, 19.283], [4.924, 9.308, 16.459], [2.16, 9.157, 21.376], [2.915, 9.02, 14.364], [8.781, 5.658, 22.858], [3.075, 1.447, 14.204], [8.258, 7.374, 18.614], [10.048, 6.955, 18.005], [5.777, 2.798, 16.956], [7.192, 0.034, 17.22], [6.903, 10.449, 12.113], [6.784, 9.13, 15.567], [6.649, 3.892, 18.475], [8.823, 7.401, 20.899], [3.53, 9.155, 22.849], [8.824, 0.402, 20.9], [0.722, 2.158, 22.904], [0.164, 2.325, 16.106], [8.202, 9.92, 14.494], [4.068, 6.635, 18.874], [6.296, 0.409, 21.091], [3.571, 3.904, 20.893], [1.043, 3.907, 21.088], [4.824, 7.407, 22.478], [9.318, 5.813, 14.703], [7.412, 9.158, 21.384], [2.158, 2.158, 21.376], [3.754, 0.509, 17.832], [5.97, 2.157, 22.904], [10.111, 1.859, 18.031], [0.23, 1.329, 14.421], [5.165, 8.26, 18.833], [4.823, 0.406, 22.476], [10.076, 3.906, 22.482], [3.403, 0.069, 15.71], [1.978, 2.27, 19.299], [1.045, 7.406, 21.09], [6.297, 7.408, 21.093], [5.441, 10.058, 18.272], [4.824, 3.907, 22.477], [5.97, 5.657, 22.905], [7.743, 4.482, 16.941], [8.857, 1.164, 13.738], [5.366, 6.023, 12.361], [7.41, 2.158, 21.383], [3.529, 2.155, 22.847], [3.53, 5.658, 22.848], [0.723, 5.656, 22.903], [10.076, 7.406, 22.482], [7.441, 2.107, 19.227], [1.665, 0.524, 18.456], [3.573, 7.403, 20.892], [7.415, 5.702, 19.271], [7.48, 7.688, 16.812], [8.821, 3.905, 20.9], [7.411, 5.658, 21.385], [5.97, 9.159, 22.904], [6.908, 3.329, 15.498], [1.38, 6.823, 14.866], [7.778, 6.084, 15.821], [5.626, 2.755, 10.674], [3.392, 3.59, 19.016], [0.106, 3.32, 19.407], [9.938, 0.023, 12.411], [3.047, 6.966, 17.113], [7.164, 1.568, 10.32], [2.833, 7.646, 15.376], [0.358, 5.397, 14.598], [1.147, 0.076, 13.358], [2.145, 6.086, 19.225], [7.788, 8.803, 12.874], [0.733, 4.225, 15.794], [6.608, 7.644, 14.104], [8.668, 2.617, 12.333], [2.007, 9.011, 16.543]]}, "structure_after_r2SCAN": {"cell_angstrom": [10.5, 10.5, 28.0], "elements": "O O O Si O O Si O O Si Si Si O O Si Si O Si O Si O Si Si Si O O Si O Si O O O Si Si O O Si O O Si O O Si O O O O O O O O O O Si O Si Si O O Si O O O O O O O O Si O O O O Hf Hf O O O O O O O O Hf Hf O O Hf O O O Hf O O O O Hf Hf O O O O Hf O Hf O O O Hf O Hf Hf O O O O O Hf Hf Hf O O O Hf Hf O O Hf O Hf O O O Hf O Hf O O O O Hf O Hf O Li Li Li Li O O O V V Li O Li O O O O", "tags": "0110111100111100010000100000110111010111101111010000110011100111100010102121122122212112121111111122221112222122121112211221221112222211211222111111111111111111", "positions_angstrom": [[9.99, 1.163, 5.292], [6.806, 1.917, 13.926], [2.634, 0.618, 11.726], [6.334, 0.602, 7.082], [9.872, 8.023, 9.235], [0.598, 4.752, 12.956], [8.298, 2.658, 10.796], [2.974, 9.641, 9.297], [8.33, 4.993, 7.784], [7.31, 4.896, 9.049], [10.381, 1.508, 9.138], [4.378, 8.918, 9.665], [7.3, 8.875, 10.085], [9.622, 2.71, 9.886], [10.016, 8.405, 7.673], [2.273, 7.023, 6.902], [2.165, 5.665, 6.004], [8.435, 7.758, 10.055], [5.89, 4.426, 8.368], [10.462, 2.546, 6.081], [2.137, 4.033, 8.073], [7.879, 7.685, 5.859], [4.114, 6.268, 11.363], [8.198, 4.75, 6.168], [9.816, 9.944, 7.172], [5.176, 10.099, 6.53], [4.969, 8.501, 6.752], [7.59, 0.715, 6.063], [5.935, 0.809, 13.112], [7.655, 6.368, 9.763], [8.616, 7.689, 7.296], [4.223, 6.727, 14.666], [1.857, 4.655, 11.956], [10.03, 9.656, 11.095], [2.608, 6.528, 8.427], [7.418, 3.978, 10.363], [9.007, 10.452, 5.847], [2.795, 5.952, 12.262], [3.942, 5.168, 10.116], [6.775, 10.448, 10.154], [4.909, 4.92, 18.582], [3.49, 7.952, 6.307], [5.655, 6.376, 13.921], [9.168, 8.261, 11.476], [9.614, 0.151, 9.789], [4.874, 1.798, 12.248], [8.546, 9.016, 5.095], [2.663, 3.254, 12.164], [6.987, 0.029, 8.447], [0.841, 7.789, 6.951], [8.214, 6.169, 5.325], [1.482, 3.083, 5.72], [1.825, 1.209, 16.525], [3.275, 1.819, 12.633], [6.249, 7.796, 6.014], [5.566, 3.624, 6.969], [2.521, 5.121, 9.238], [6.329, 5.077, 14.595], [1.417, 1.198, 9.534], [2.477, 4.132, 6.488], [10.492, 2.224, 7.664], [5.282, 10.404, 14.267], [5.154, 10.22, 10.211], [1.086, 9.3, 10.877], [4.172, 7.77, 10.788], [5.664, 2.043, 7.282], [4.088, 3.887, 6.341], [4.992, 8.235, 8.341], [2.077, 10.463, 10.351], [6.736, 4.058, 5.921], [1.41, 4.838, 10.391], [9.41, 3.754, 5.738], [3.618, 0.41, 20.847], [8.741, 0.46, 18.62], [2.206, 5.667, 21.332], [8.769, 2.434, 15.453], [10.425, 9.8, 18.312], [8.826, 2.168, 22.812], [8.828, 9.164, 22.813], [7.661, 9.25, 19.249], [1.09, 0.417, 21.047], [6.342, 3.918, 21.047], [0.769, 9.168, 22.859], [1.325, 7.843, 18.084], [10.122, 0.416, 22.439], [2.258, 9.152, 19.241], [4.987, 9.355, 16.433], [2.207, 9.166, 21.332], [2.952, 9.043, 14.326], [8.827, 5.668, 22.814], [3.05, 1.444, 14.158], [8.301, 7.388, 18.593], [10.082, 6.96, 17.981], [5.806, 2.818, 16.927], [7.262, 0.049, 17.166], [6.869, 10.462, 12.054], [6.826, 9.149, 15.551], [6.676, 3.912, 18.448], [8.87, 7.411, 20.855], [3.576, 9.164, 22.805], [8.87, 0.412, 20.856], [0.768, 2.168, 22.86], [0.202, 2.343, 16.091], [8.203, 9.952, 14.427], [4.103, 6.68, 18.837], [6.342, 0.419, 21.047], [3.617, 3.914, 20.849], [1.089, 3.917, 21.044], [4.87, 7.417, 22.434], [9.335, 5.848, 14.714], [7.458, 9.168, 21.34], [2.205, 2.168, 21.332], [3.797, 0.528, 17.812], [6.016, 2.167, 22.86], [10.148, 1.874, 18.0], [0.257, 1.303, 14.438], [5.195, 8.313, 18.813], [4.869, 0.416, 22.432], [10.122, 3.916, 22.438], [3.438, 0.089, 15.698], [2.019, 2.298, 19.254], [1.092, 7.416, 21.046], [6.343, 7.418, 21.049], [5.503, 10.097, 18.249], [4.87, 3.916, 22.433], [6.017, 5.666, 22.861], [7.766, 4.497, 16.91], [8.897, 1.196, 13.732], [5.38, 6.022, 12.327], [7.457, 2.168, 21.339], [3.575, 2.165, 22.802], [3.577, 5.668, 22.804], [0.77, 5.666, 22.859], [10.122, 7.416, 22.438], [7.464, 2.103, 19.18], [1.724, 0.544, 18.429], [3.619, 7.412, 20.847], [7.459, 5.714, 19.226], [7.52, 7.704, 16.783], [8.867, 3.915, 20.856], [7.457, 5.668, 21.341], [6.016, 9.169, 22.86], [6.937, 3.353, 15.476], [1.388, 6.853, 14.843], [7.788, 6.096, 15.813], [5.632, 2.802, 10.703], [3.413, 3.64, 18.961], [0.168, 3.34, 19.367], [9.97, 0.055, 12.39], [3.108, 7.022, 17.051], [7.16, 1.586, 10.302], [2.865, 7.67, 15.339], [0.374, 5.432, 14.581], [1.182, 0.066, 13.379], [2.182, 6.129, 19.156], [7.759, 8.816, 12.86], [0.783, 4.241, 15.742], [6.611, 7.67, 14.07], [8.706, 2.631, 12.307], [2.068, 9.064, 16.5]]}, "run_times": ["melt and quench of 2 cells with the learned potential PET-MAD, 64 runs (160 atoms): 2,052 to 5,844 s each on 4 vCPUs (AMD EPYC, Intel Xeon).", "r²SCAN relaxation, 127 runs (160 atoms): 99 to 671 s each on 16 vCPUs (AMD EPYC, Intel Xeon).", "HSE06 single point, 4 runs (160 atoms): 463 to 882 s each on 16 vCPUs (AMD EPYC, Intel Xeon)."]}